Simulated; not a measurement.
{"formula": "Rh3Au2In8", "space_group": "Cmmm", "property": "Bader charges", "method": {"name": "r²SCAN, with Bader's analysis of the density", "program": "our DFT code", "known_error": "In our tests on over 100 crystals, our DFT code's and VASP's mean charges of an element differed by 0.01 e in the median, and by about 0.3 e at most, in perchlorates, where our DFT code's match a calculation with all the electrons."}, "notes": ["Sites are numbered by element in the order of the structure's list, and are given only where an element's atoms differ by 0.05 e or more.", "A Bader charge is not an oxidation state: in a salt it's usually smaller, and in an alloy it also counts how the atoms share the space.", "Our own script averages the atoms' charges, and gives any maximum of the density on a bond between two like atoms of a non-metal or metalloid to those atoms.", "Electrons between the atoms, as in an electride, count as an atom's unless the density has a maximum there.", "The values leave out spin–orbit coupling."], "values": {"mean_charges_e": {"Rh": -0.83, "Au": -1.05, "In": 0.58}, "charges_of_unlike_sites_e": {"Rh1": -0.59, "Rh2": -0.96, "In1": 0.61, "In2": 0.53, "In3": 0.58}, "mean_basin_volumes_Å3": {"Rh": 20.0, "Au": 25.5, "In": 19.8}}, "structure": {"cell": {"a": 9.068, "b": 13.119, "c": 4.525}, "sites": [["Rh", "2a", 0, 0, 0], ["Rh", "4h", 0.2419, 0, 0.5], ["Au", "4i", 0, 0.2519, 0], ["In", "4j", 0, 0.1245, 0.5], ["In", "4j", 0, 0.3855, 0.5], ["In", "8p", 0.2448, 0.3807, 0]], "relaxed_in": "r²SCAN", "starting_structure": "a calculated one from the Alexandria database"}, "ground_state": {"method": "r²SCAN", "program": "our DFT code", "energy_above_hull_meV_per_atom": 19, "magnetic_order": "none"}, "run_times": {"this_property": ["Our DFT code, r²SCAN single point with Bader charges (13 atoms, 336 k-points): 11 s on 16 vCPUs (AMD EPYC)."]}}